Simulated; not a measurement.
{"formula": "RbHgPuSe3", "space_group": "Cmcm", "property": "electric field gradients and quadrupole couplings", "method": {"name": "r²SCAN+rVV10", "program": "dft", "known_error": "These runs use the DFT code's usual PAW data, as the ground state did."}, "notes": ["The gradients are for atoms at rest. Vzz is the tensor's principal value of largest size. A coupling is the size of eQVzz/h, for the isotope's tabulated quadrupole moment Q (Stone, IAEA, INDC(NDS)-0833, 2021). A site's number counts its element's sites in the structure's order.", "Spin–orbit coupling is left out, which can move the gradients at and beside Hg and Pu. In our tests it moved some heavy elements' by next to nothing, and Bi's in Bi₂Se₃ by over half.", "We haven't compared a gradient at Hg with measurement, so the known error doesn't cover it.", "The gradients are those of the magnetic state, whose order, uneven filling of the orbitals or slight distortion can give a site a gradient or an asymmetry that the structure's symmetry forbids. Where it makes a site's atoms differ, the largest is given. An NQR line leaves out the hyperfine field of that order, which would split it.", "The remaining notes are on the crystal's structure and ground state.", "A partly filled 5f shell has several states in r²SCAN, and a calculation can end in one that is up to 0.1 eV per atom above the lowest, with another gap and another ranking of the magnetic orders.", "r²SCAN puts the filled 5f levels of plutonium too high and the empty ones too low, so the real gap may be much wider than r²SCAN's.", "r²SCAN+rVV10 can choose the wrong magnetic order, or give one to a crystal that really has none."], "caution": "The crystal's structure or ground state is in some doubt; see the notes after the results.", "structure": {"cell": {"a": 4.302, "b": 15.035, "c": 11.153}, "sites": [["Rb", "4c", 0, 0.2543, 0.25], ["Hg", "4c", 0, 0.5461, 0.25], ["Pu", "4a", 0, 0, 0], ["Se", "4c", 0, 0.9319, 0.25], ["Se", "8f", 0, 0.37, 0.5465]], "relaxed_in": "r²SCAN+rVV10", "starting_structure": "a calculated one from the Alexandria database"}, "values": {"sites": {"Rb": {"Vzz_1e21_V_per_m2": 0.92, "asymmetry": 0.38, "isotope": "87Rb", "quadrupole_coupling_size_MHz": 2.97, "highest_NQR_line_MHz": 1.52}, "Hg": {"Vzz_1e21_V_per_m2": -19.5, "asymmetry": 0.32, "Vzz_axis": "along c", "isotope": "201Hg", "quadrupole_coupling_size_MHz": 183, "highest_NQR_line_MHz": 93.0}, "Pu": {"Vzz_1e21_V_per_m2": null}, "Se1": {"Vzz_1e21_V_per_m2": -16.9, "asymmetry": 0.67}, "Se2": {"Vzz_1e21_V_per_m2": 26.3, "asymmetry": 0.01}}}, "ground_state": {"method": "r²SCAN+rVV10", "program": "dft", "energy_above_hull_meV_per_atom": 0, "magnetic_order": "ferromagnetic", "kind_of_order_is_decided_in_this_method": false}, "notes_on_the_results": {"notes": ["In 10²¹ V/m², Vzz comes out as +16.0 (asymmetry 0.62) at Pu. That isn't given as a value, since the f shell may be partly filled, and this calculation can't be relied on for which of its orbitals are filled.", "The remaining notes are on the crystal's structure and ground state.", "The ground state's moments on plutonium are the spins alone, without the orbital moments that spin–orbit coupling brings. The real moments on plutonium, and their order, may be quite different, or they may vanish.", "The magnetic order is undecided, since the lowest states are too close to rank with confidence.", "The gap depends on the order: in r²SCAN+rVV10 and on the same k-points, another state, with opposed spins and no net moment, has a gap that is 0.05 eV wider."]}, "run_times": {"this_property": ["r²SCAN+rVV10 single point with electric field gradients (12 atoms, 120 k-points, spin-polarised): 2.3 min on 4 vCPUs (Intel Xeon)."]}}